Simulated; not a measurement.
{"formula": "Rh2Pd", "space_group": "P-3m1", "property": "plasma frequency and Fermi velocity", "method": {"name": "r²SCAN", "program": "The DFT code and BoltzTraP2 26.3.1", "known_error": "In our tests on 28 metals, its plasma frequencies missed the measured ones by 13% in the median and were mostly too high, most of all in the magnets Fe and FeSn, at 1.7 and 2.6 times the measured."}, "notes": ["BoltzTraP2 interpolated the bands from 3923 irreducible k-points. The sums over the Fermi surface are at 300 K, without spin–orbit coupling. The plasma frequency is Drude's, unscreened. All electrons are taken to have one mean free path λ, which isn't calculated. Correlations that make electrons heavier are left out."], "values": {"plasma_frequency_eV": 7.59, "rms_fermi_velocity_1e5_m_per_s": 4.37, "resistivity_times_mean_free_path_1e-16_ohm_m2": 4.33, "lowest_plasma_frequency_eV": 6.87, "highest_plasma_frequency_eV": 7.92, "resistivity_times_mean_free_path_along_best_axis_1e-16_ohm_m2": 4.06, "resistivity_times_mean_free_path_along_worst_axis_1e-16_ohm_m2": 5.0}, "structure": {"cell": {"a": 2.712, "c": 6.644}, "sites": [["Rh", "2d", "1/3", "2/3", 0.3396], ["Pd", "1a", 0, 0, 0]], "relaxed_in": "r²SCAN", "starting_structure": "a calculated one from the Alexandria database"}, "ground_state": {"method": "r²SCAN", "program": "dft", "energy_above_hull_meV_per_atom": 61, "magnetic_order": "none"}, "notes_on_the_results": {"notes": ["The plasma frequency is 7.92 eV in the ab plane and 6.87 along c, with a root mean square of 7.59. On their own k-mesh, these sums have 1.63 states per eV and atom at the Fermi level.", "The resistivity times λ is 4.06 × 10⁻¹⁶ Ω m² in the ab plane and 5.00 along c, with a harmonic mean of 4.33."]}, "run_times": {"this_property": ["r²SCAN single point with band energies, 11 runs (3 atoms, 1,125 k-points): from 7 s (bands at 204 k-points) to 19 s (bands at 320 k-points) on 4 vCPUs, summing to 2.6 min.", "BoltzTraP2, band interpolation and Boltzmann transport, 3 runs (3 atoms, 8 bands): from 17 s (204 irreducible k-points) to 28 s (1,429 irreducible k-points) on 4 vCPUs (AMD EPYC), summing to 62 s.", "BoltzTraP2, band interpolation and Boltzmann transport (3 atoms, 8 bands, 3,923 irreducible k-points): 71 s on 32 vCPUs (Intel Xeon).", "Together these used 52 vCPU-minutes."]}}